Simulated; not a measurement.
{"formula": "BaMgPd", "space_group": "Pnma", "property": "optical response and colour of a metal", "method": {"name": "r²SCAN", "program": "dft", "known_error": "In our tests on 21 metals, its reflectance near 633 nm missed the measured one by 4 percentage points in the median, but by 19 to 28 in copper, TiN and AuAl₂, and in an earlier test by 38 in VN."}, "notes": ["The spectrum is that of independent particles, without local fields or spin–orbit coupling. The free electrons' damping isn't calculated, but taken as 0.1 eV. The transitions between bands are smeared by 0.1 eV, and their lifetimes, which would smooth peaks and dips, are left out.", "A reflectance is a flat surface's at normal incidence, and the colour is that of its mirror reflection in daylight. They and ε are means over polarisations. The film is free-standing and has that mean ε, and the sunlight is AM1.5G. The sphere is far smaller than the wavelength, and a value for a range is a mean over photon energy.", "The lowest plasmon is taken as the first energy at which ε₁ rises through zero with an ε₂ under 2, or under 5 if that zero is sharp. The strongest peak of energy loss can lie far higher."], "caution": "The crystal's structure or ground state is in some doubt; see the notes after the results.", "structure": {"cell": {"a": 7.925, "b": 4.54, "c": 9.251}, "sites": [["Ba", "4c", 0.0333, 0.25, 0.1797], ["Mg", "4c", 0.127, 0.25, 0.5512], ["Pd", "4c", 0.2865, 0.25, 0.8915]], "relaxed_in": "r²SCAN", "starting_structure": "a calculated one from the Alexandria database"}, "values": {"unscreened_plasma_energy_of_free_electrons_eV": 3.22, "least_unscreened_plasma_energy_over_polarisations_eV": 2.94, "polarisation_of_plasmon_and_onset": "along b", "lowest_plasmon_eV": 6.92, "interband_onset_eV": null, "reflectance_percent": {"450 nm": 47, "550 nm": 44, "633 nm": 56, "650 nm": 57}, "permittivity_at_633_nm": {"ε1": -5.4, "ε2": 10}, "interband_ε2": {"0.5 eV": 57, "0.75 eV": 47, "1 eV": 36, "1.25 eV": 24, "1.5 eV": 17, "2 eV": 9.5, "3 eV": 8.6, "5 eV": 3.3}, "plasmonic_quality_−ε1/ε2_at_633_nm": 0.52, "colour_CIELAB": {"L*": 74, "a*": 7, "b*": 0, "C*": 7}, "sunlight_absorbed_by_an_opaque_piece_percent": 41, "daylight_through_a_10_nm_film_percent": 41, "width_of_hyperbolic_range_eV": 0.0, "absorption_of_a_small_sphere_in_water_um2_per_um3": {"400 to 700 nm": 27, "700 to 1350 nm": 6.7}, "mean_interband_ε2_from_800_to_2500_nm": 35}, "ground_state": {"method": "r²SCAN", "program": "dft", "energy_above_hull_meV_per_atom": 15, "magnetic_order": "none"}, "notes_on_the_results": {"notes": ["The free electrons' plasma energy is 3.22 eV (3.2 along a, 3.5 along b and 2.9 along c). The plasmon is given for light polarised along b, where the crystal conducts best. With the transitions between bands, the lowest plasmon lies at 6.92 eV, where that polarisation's ε₁ rises through zero and ε₂, with the free electrons' part, is 1.6. By axis, the lowest plasmons are: 7.04 eV (a zero at 0.73 eV is too damped) along a, 6.92 eV along b and 7.28 eV (a zero at 0.36 eV is too damped) along c.", "For light polarised along b, the ε₂ of the transitions between bands is already over 1 at 0.3 eV, the lowest energy that is looked at, so no onset is given. A clear window, in which it stays under 1 just above the plasmon, is looked for only where the plasmon lies under 5 eV.", "At 633 nm, depending on the polarisation, it reflects 53% along a, 56% along b and 60% along c, a contrast of 8 points by the unrounded values.", "The absorption of a small sphere of it in water has no strong, clear peak between 0.5 and 5 eV, but rises to 137 μm² per μm³ by 5 eV. The sphere's plasmon needs ε₁ near −3.5 and a small ε₂.", "From 6.92 eV to 7.28 eV, ε₁ is negative for one polarisation and positive for another, and that is the widest of several such stretches. But to count as hyperbolic it has to be larger in size than ε₂ in both, and no such range is 0.05 eV wide. Within that stretch it comes nearest at 7.08 eV, where ε is 0.04 + 1.4i along a, 0.22 + 1.6i along b and −0.23 + 1.6i along c.", "The remaining notes are on the crystal's structure and ground state.", "Another structure of this formula, one from OQMD in space group P4/nmm, lies 8 meV per atom below the crystal."]}, "run_times": {"this_property": ["r²SCAN single point with independent-particle optics (12 atoms, 168 k-points, 84-point k-mesh for the optics, 209 bands, k·p interpolation between the k-points): 2.2 min on 4 vCPUs (AMD EPYC)."]}}